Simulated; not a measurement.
{"formula": "Ba2SrBi2", "space_group": "Cmc2_1", "property": "piezoelectric response", "method": {"name": "r²SCAN+rVV10, from the Berry phases and stresses of strained cells, the Born charges and the vibrations at Γ, at 0 K, with the response to a field in r²SCAN", "program": "dft", "known_error": "In our tests of r²SCAN on three crystals like wurtzite, d₃₃ was 2 to 20% from the measured one, and a soft crystal's coefficients, or those whose electrons' and atoms' parts largely cancel, can be much further off."}, "notes": ["The coefficients are the independent ones of one domain, in Voigt's notation, with x along a and y in the plane of a and b. e is for a held strain, and d for a free crystal. Both change sign in the inverted crystal.", "The values leave out spin–orbit coupling.", "The remaining notes are on the crystal's structure and ground state.", "Without spin–orbit coupling, the gap in r²SCAN+rVV10 of a compound of Pb, Bi or Po can be far wider than the real one, as it is in PbTe and Bi₂Te₃.", "With spin–orbit coupling a gap in r²SCAN+rVV10 is usually too narrow, so it needn't be nearer the real one than the gap without."], "caution": "Some of these results are doubtful; see the notes after them.", "structure": {"cell": {"a": 5.279, "b": 19.91, "c": 8.606}, "sites": [["Ba", "4a", 0, 0.0363, 0], ["Ba", "4a", 0, 0.2001, 0.3322], ["Sr", "4a", 0, 0.4014, 0.1591], ["Bi", "4a", 0, 0.1819, 0.7616], ["Bi", "4a", 0, 0.4365, 0.7822]], "relaxed_in": "r²SCAN+rVV10", "starting_structure": "a calculated one from the Alexandria database"}, "values": {"largest_longitudinal_e_C_per_m2": 0.4, "largest_longitudinal_d_pC_per_N": null, "largest_shear_d_pC_per_N": null, "size_of_hydrostatic_d_pC_per_N": null, "largest_longitudinal_g_mV_m_per_N": null, "largest_thickness_coupling_k2_percent": null, "largest_shear_thickness_coupling_k2_percent": null, "largest_clamped_film_e31f_C_per_m2": 0.66, "largest_harvesting_figure_GPa": null, "e_C_per_m2": {"e15": 0.2, "e24": -0.02, "e31": 0.31, "e32": -0.24, "e33": 0.38}, "d_pC_per_N": null, "elastic_constants_GPa": {"C11": 49.9, "C12": 20.8, "C13": 20.0, "C22": 40.5, "C23": 17.4, "C33": 15.8, "C44": 10.9, "C55": 17.7, "C66": 19.2}}, "ground_state": {"method": "r²SCAN+rVV10", "program": "dft", "energy_above_hull_meV_per_atom": 34, "magnetic_order": "none"}, "notes_on_the_results": {"notes": ["Strain coefficients, for a free crystal, as calculated but too unsure to count: d₁₅ = 11.5, d₂₄ = −1.6, d₃₁ = −8.6, d₃₂ = −31.4 and d₃₃ = 69.2 pC/N.", "The longitudinal e is largest in size along (x, y, z) = (0.54, 0.00, 0.84), at +0.40 C/m². Of that, −0.07 comes from the electrons with the atoms held, and +0.47 from the atoms' shifts, to which the vibration at 44 cm⁻¹ (57% Ba and 43% Bi, by kinetic energy) gives +0.33.", "The coupling k² of a plate's longitudinal thickness vibration is too unsure to count as a result, since a strain or a vibration is so soft that a small error in its stiffness would change it by more than a quarter. A shear thickness vibration's k² is too unsure to count as a result, since a small error in the forces would change it by more than a quarter.", "In a film that its substrate holds in the plane, the transverse coefficient e₃₁,f, which is the charge on its faces for a stretch in the plane, is up to 0.66 C/m² in size, with the film's normal along c. With that normal, e₃₁,f is −0.66 C/m² for a stretch along (x, y, z) = (0.00, 1.00, 0.00), against −0.17 for one across that. Of the −0.66, +0.15 comes from the electrons with the atoms held, and −0.81 from the atoms' shifts, to which the vibration at 44 cm⁻¹ (57% Ba and 43% Bi, by kinetic energy) gives −0.73. Its square over the permittivity is too unsure to count as a result, since a small error in the forces would change that by more than a quarter.", "The strain coefficients d are too unsure to count one by one, since together they would change by more than a quarter with C₁₁, C₂₂, … C₆₆ each 1 GPa stiffer and the vibrations stiffer by their likely error. Most of that change comes from the vibrations, the lowest of which is at 35 cm⁻¹. So stiffened, the largest longitudinal d would be 42.4 pC/N, a plate's largest voltage coefficient g would be 234 mV m/N and the largest shear coefficient would be 49.8 pC/N. The hydrostatic coefficient is too unsure to count as a result, since a small error in the forces would change it by more than a quarter. The least principal strain coefficient for a field along the polar axis is too unsure to count as a result, since a small error in the forces would change it by more than a quarter.", "Those oversensitive figures came out as follows: the longitudinal k² 5.2%, the shear k² 11.4%, e₃₁,f²/ε 2.5 GPa, the largest longitudinal d 69.2 pC/N, a plate's largest g 351.0 mV m/N, the largest shear coefficient 77.7 pC/N, the hydrostatic coefficient 29.3 pC/N and the least principal strain coefficient −31.4 pC/N."]}, "run_times": {"this_property": ["r²SCAN+rVV10 finite-difference Γ-point phonons with their ground state (10 atoms, 48 k-points): 1.7 min on 16 vCPUs (AMD EPYC).", "r²SCAN DFPT permittivity and Born charges with their ground state (10 atoms, 48 k-points, 162-point k-mesh for the density and further k-points of its own for the field's response): 2.2 min on 16 vCPUs (AMD EPYC).", "r²SCAN+rVV10 single point with Berry-phase polarisation, 7 runs (10 atoms, 196 k-points): 16 to 28 s each on 16 vCPUs (AMD EPYC), summing to 2.7 min.", "Together these used 1.8 vCPU-hours."]}}